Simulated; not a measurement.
{"formula": "Cr3RhS6", "space_group": "R-3", "property": "relaxed structure and formation energy", "method": {"name": "r²SCAN", "program": "dft", "known_error": "On compounds other than oxides and halides in our tests, it missed measured formation enthalpies by 0.06 eV per atom and volumes by 1.6% on average. Its competing phases and elements may have used one too. Put on one zero, their energies agreed within 0.13 meV per atom in nine of ten, but about one magnetic run in fifty ended in another state."}, "notes": ["A learned potential took the relaxation's first steps, and DFT finished it. No distortion of lower symmetry was looked for, except any that an order of spins or orbitals brings, so the crystal may be unstable against one.", "The hull is built from a list of measured and predicted phases of these elements, in the same method. Most of those were relaxed by a learned potential and then loosely by DFT, which in a few left the potential's cell as it was.", "In our tests the cohesive energies of 22 transition metals missed by 0.4 eV per atom on average, and a compound carries its elements' errors in proportion.", "A label such as Cr1 counts that element's sites, in the structure's order.", "Our list of phases has no other structure of this formula, so none was compared.", "r²SCAN can choose the wrong magnetic order, or give one to a crystal that really has none."], "caution": "Some of these results are doubtful; see the notes after them.", "structure": {"cell": {"a": 5.936, "c": 16.8}, "sites": [["Cr", "3a", 0, 0, 0], ["Cr", "6c", 0, 0, 0.3223], ["Rh", "3b", 0, 0, 0.5], ["S", "18f", 0.0111, 0.3531, 0.2537]], "relaxed_in": "r²SCAN", "before_relaxation": {"source": "a calculated one from the Alexandria database", "space_group": "R-3", "cell": {"a": 6.016, "c": 16.554}, "sites": [["Cr", "3a", 0, 0, 0], ["Cr", "6c", 0, 0, 0.3226], ["Rh", "3b", 0, 0, 0.5], ["S", "18f", 0.0093, 0.3522, 0.2548]]}}, "values": {"formation_energy_eV_per_atom": -0.91, "energy_above_hull_meV_per_atom": 30, "cohesive_energy_eV_per_atom": 4.27, "band_gap_eV": 0.5, "gap_is_direct": false, "least_direct_gap_eV": 0.61, "density_g_per_cm3": 4.38, "volume_Å3_per_atom": 17.09, "magnetic_order": "ferrimagnetic", "kind_of_order_is_decided_in_this_method": true, "net_moment_μB_per_formula_unit": 3.0, "dimensions_of_bonding": 3, "is_polar": false, "nearest_neighbours_Å": {"Cr–S": 2.36, "Rh–S": 2.39}, "neighbours": {"Cr1": "6 S at 2.40 Å [CrS₆ octahedron]", "Cr2": "6 S (3 at 2.36 and 3 at 2.43 Å) and 1 Rh at 2.99 Å [CrS₆ octahedron, angles 85 to 98°]", "Rh": "6 S at 2.39 Å and 2 Cr at 2.99 Å [RhS₆ octahedron, angles 86 to 94°]", "S": "3 Cr (1 at 2.36, 1 at 2.40 and 1 at 2.43 Å) and 1 Rh at 2.39 Å"}, "shortest_distances_of_other_pairs_Å": {"Cr–Cr": 3.43}, "lowest_mixture_of_other_formulas": [{"formula": "Cr2S3", "space_group": "R-3", "share_of_atoms": 0.75, "formation_energy_eV_per_atom": -1.044, "structure_is_from": "the Materials Project"}, {"formula": "Rh2S3", "space_group": "Pbcn", "share_of_atoms": 0.25, "formation_energy_eV_per_atom": -0.626, "structure_is_from": "the Materials Project"}], "energy_above_that_mixture_meV_per_atom": 30}, "notes_on_the_results": {"notes": ["Through its 6 S, Cr1 shares edges with 6 Cr, and corners with 6 Rh. Through its 6 S, Cr2 shares a face with 1 Rh, edges with 6 Cr, and corners with 3 Rh. Through its 6 S, Rh shares faces with 2 Cr, and corners with 12 Cr.", "The formation energy is relative to antiferromagnetic bcc Cr, fcc Rh and orthorhombic S₈.", "The band gap is indirect, from a point near k = (0.31, −0.07, 0.69) to Γ. Both edges of the gap belong to the majority spin. The least direct gap within one spin lies at Γ. Here k is in the reciprocal axes of the conventional cell.", "Without a U, the gap in r²SCAN of a compound with moments on an open d shell can be several times too narrow."]}, "run_times": {"relaxation_and_ground_state": ["The learned potential PET-OMat, first guess at the structure, which DFT may not use (10 atoms): 9 s on 4 vCPUs (Intel Xeon).", "r²SCAN single point, 10 runs: from 6 s (10 atoms, 4×4×4 k-mesh, light settings) to 22 s (10 atoms, 6×6×6 k-mesh, spin-polarised) on 4 vCPUs (AMD EPYC), summing to 1.9 min.", "r²SCAN single point, 5 runs (20 atoms, spin-polarised): from 3 s (32 k-points, light settings) to 10 s (108 k-points) on 16 vCPUs (AMD EPYC), summing to 34 s.", "r²SCAN relaxation, 3 runs (spin-polarised): from 8 s (10 atoms, 100 k-points, 6 steps) to 12 s (20 atoms, 50 k-points, 5 steps) on 16 vCPUs (AMD EPYC), summing to 31 s.", "r²SCAN single point with band energies, 3 runs (10 atoms, 6×6×6 k-mesh, spin-polarised): from 7 s (bands at 18 k-points) to 16 s (bands at 147 k-points) on 16 vCPUs (AMD EPYC), summing to 33 s.", "Together these used 34 vCPU-minutes."]}}